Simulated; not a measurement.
{"formula": "Cr2IrB2", "space_group": "Pnnm", "property": "plasma frequency and Fermi velocity", "method": {"name": "r²SCAN", "program": "The DFT code and BoltzTraP2 26.3.1", "known_error": "In our tests on 28 metals, its plasma frequencies missed the measured ones by 13% in the median and were mostly too high, most of all in the magnets Fe and FeSn, at 1.7 and 2.6 times the measured."}, "notes": ["BoltzTraP2 interpolated the bands from 464 irreducible k-points. The sums over the Fermi surface are at 300 K, without spin–orbit coupling. The plasma frequency is Drude's, unscreened. All electrons are taken to have one mean free path λ, which isn't calculated. Correlations that make electrons heavier are left out.", "These are the figures of the magnetic order that is given, and can change much with that order.", "The remaining notes are on the crystal's structure and ground state.", "r²SCAN puts the magnetic metals Cr, Fe and Co too low in energy beside many of their compounds, so one that has been made can seem unstable, most of all where that element is among its competing phases.", "r²SCAN can give a metal moments that are too large, or that the real one lacks, and can choose the wrong order."], "structure": {"cell": {"a": 6.987, "b": 9.013, "c": 3.237}, "sites": [["Cr", "4g", 0.0759, 0.1308, 0], ["Cr", "4g", 0.3104, 0.87, 0], ["Ir", "4g", 0.1257, 0.6096, 0], ["B", "4g", 0.3797, 0.2618, 0], ["B", "4g", 0.3824, 0.4586, 0]], "relaxed_in": "r²SCAN", "starting_structure": "a calculated one from the Materials Project"}, "values": {"plasma_frequency_eV": 2.26, "rms_fermi_velocity_1e5_m_per_s": 2.07, "resistivity_times_mean_free_path_1e-16_ohm_m2": 24.3, "lowest_plasma_frequency_eV": 1.42, "highest_plasma_frequency_eV": 3.33, "resistivity_times_mean_free_path_along_best_axis_1e-16_ohm_m2": 14.3, "resistivity_times_mean_free_path_along_worst_axis_1e-16_ohm_m2": 40.3}, "ground_state": {"method": "r²SCAN", "program": "dft", "energy_above_hull_meV_per_atom": 20, "magnetic_order": "antiferromagnetic"}, "notes_on_the_results": {"notes": ["The plasma frequency is 3.33 eV along c, 1.48 along a and 1.42 along b, with a root mean square of 2.26. On their own k-mesh, these sums have 0.46 states per eV and atom at the Fermi level.", "The resistivity times λ is 14.3 × 10⁻¹⁶ Ω m² along c, 35.2 along a and 40.3 along b, with a harmonic mean of 24.3.", "The remaining notes are on the crystal's structure and ground state.", "Another structure of this formula, one from the Materials Project in space group Cmcm, lies 18 meV per atom below the crystal."]}, "run_times": {"this_property": ["r²SCAN single point with band energies, 5 runs (20 atoms, 440 k-points, spin-polarised): from 55 s (bands at 75 k-points) to 2.0 min (bands at 464 k-points) on 16 vCPUs (AMD EPYC), summing to 7.4 min.", "BoltzTraP2, band interpolation and Boltzmann transport, 3 runs (20 atoms, 18 bands): from 6 s (75 irreducible k-points) to 7 s (464 irreducible k-points) on 4 vCPUs (AMD EPYC), summing to 19 s.", "Together these used 2.0 vCPU-hours."]}}